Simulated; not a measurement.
{"formula": "Ga4SnSb2Se", "space_group": "I-42m", "property": "point defect", "of": {"defect": "Sb on Sn's site"}, "method": {"name": "r²SCAN+rVV10 supercell at one k-point, searched from several starting structures in PBEsol, corrected for its size, and set against HSE06's band edges", "program": "VASP 6.6.1, with our DFT code for the band edges and the permittivity, and pydefect 0.10.1 for the correction", "known_error": "This sort of defect wasn't checked systematically, but donors' levels deeper than 0.1 eV were 0.4 eV from measured ones on average, and anion vacancies' 0.6 eV; formation energies were 0.5 eV off for Schottky and Frenkel pairs, nearly all in halides, and a like calculation of neutral oxygen vacancies was 0.8 eV off."}, "notes": ["Charges from +1 to −1 were calculated, in a supercell of 48 atoms whose images lie 11.3 Å apart. There, at one mean-value k-point, away from Γ, VASP relaxed eleven defect structures with PBEsol, and then, with r²SCAN+rVV10, the best at each charge that the defect held. A relaxation stops, often at its first step in the second functional, once it is predicted to gain under 4 meV more in the first or 8 meV in the second, and that gain is counted. One that runs out of steps may have up to 50 meV left. The size correction (after Kumagai and Oba) uses a static permittivity of 16.0 to 17.5 by axis, from our DFT code's perturbation theory with r²SCAN. That functional gives this crystal a direct gap of only 0.35 eV, so the permittivity is a rough one, from a coarse k-mesh that avoids the points of high symmetry.", "The remaining notes are on the crystal's structure and ground state.", "The ground state's two gaps alone don't show whether spin–orbit coupling has inverted the bands.", "With spin–orbit coupling a gap in r²SCAN+rVV10 is usually too narrow, unless the bands are inverted, so it needn't be nearer the real one than the gap without."], "caution": "Some of these results are doubtful; see the notes after them.", "values": {"host_band_gap_eV": 0.67, "stable_charges": [1, 0], "transition_levels": [{"charges": "+1/0", "above_valence_band_eV": 0.67, "below_conduction_band_eV": 0.0, "kind": "shallow donor"}], "formation_energy_with_fermi_level_at_valence_band_top_eV": {"+1": -0.17, "0": 0.5}, "formation_energy_with_fermi_level_in_mid_gap_eV": 0.17, "growth_for_these_energies": {"favours_the_defect": "most", "chemical_potentials_from_elements_at_0_K_eV": {"Sb": -0.41, "Sn": 0.0}, "in_equilibrium_with": ["the phases into which the crystal would decompose, in its place", "elemental Ga", "elemental Sn", "solid GaSb from the Materials Project"]}}, "structure": {"cell": {"a": 6.032, "c": 12.081}, "sites": [["Ga", "8i", 0.2473, 0.2473, 0.3778], ["Sn", "2a", 0, 0, 0], ["Sb", "4d", 0, 0.5, 0.25], ["Se", "2b", 0, 0, 0.5]], "relaxed_in": "r²SCAN+rVV10", "starting_structure": "a calculated one from the Alexandria database"}, "ground_state": {"method": "r²SCAN+rVV10", "program": "our DFT code", "energy_above_hull_meV_per_atom": 47, "magnetic_order": "none"}, "notes_on_the_results": {"notes": ["Aligned by the mean electrostatic potential, HSE06's valence-band top lies 0.12 eV below r²SCAN+rVV10's, and its conduction-band bottom 0.22 eV above r²SCAN+rVV10's, whose gap is 0.34 eV with the supercell's settings. These values leave out spin–orbit coupling, which narrows the ground state's gap by 0.12 eV. Unless it is said below, a deep level stays put while those edges move, so its depth changes by that edge's shift.", "The level (+1/0) is shallow: no deeper state of its electron was found by a search that began in PBEsol, and a hydrogen-like model with a calculated band mass of 0.061 free-electron masses binds it by under 0.01 eV.", "At a charge of +1, it has 4 Ga at 2.67 Å, where Sn had 4 Ga at 2.61 Å.", "These energies put the crystal 47 meV per atom above its competing phases of other formulas, so it is taken as level with them, which narrows the chemical potentials' range or fixes them.", "At a charge of −1 the extra electrons spread widely from each of the search's usual starting structures that settled in PBEsol, whose conduction band lies too low. So four distorted starting structures were relaxed again at a k-point where that band lies 0.59 eV higher. The lowest structure that kept those electrons localised was relaxed in r²SCAN+rVV10 at the usual k-point, and kept them there too.", "With the Fermi level at the valence-band top, the formation energy is 2.03 eV at a charge of −1. By these runs that charge is never stable, and in a larger cell the defect may not keep it.", "With the Fermi level less than 0.17 eV above the valence-band top its energy is below zero, so it would form until it had pushed the Fermi level back.", "With so narrow a gap in r²SCAN the bands are far from parabolic, so the band mass is rough, and so is a shallow level's depth. Only the nearest neighbours are listed, so longer bonds may be left out.", "The remaining notes are on the crystal's structure and ground state.", "In r²SCAN+rVV10, a gap as narrow as this crystal's is often half the real one, or less."]}, "run_times": {"this_property": ["Our DFT code, r²SCAN single point, 2 runs (8 atoms): 7 s (75 k-points) and 12 s (200 k-points) on 4 vCPUs (AMD EPYC).", "Our DFT code, r²SCAN single point with band energies, 4 runs (8 atoms, 5×5×5 k-mesh): from 6 s (bands at 4 k-points) to 19 s (bands at 70 k-points) on 4 vCPUs, summing to 44 s.", "Our DFT code, HSE06 single point with band energies (8 atoms, 75 k-points, bands at 2 k-points): 41 s on 16 vCPUs (AMD EPYC).", "Our DFT code, r²SCAN DFPT permittivity and Born charges with their ground state (8 atoms, 75 k-points): 9.6 min on 4 vCPUs (AMD EPYC 9R45).", "Our DFT code, r²SCAN DFPT Γ-point phonons with their ground state (8 atoms, 75 k-points): 12 min on 16 vCPUs (AMD EPYC).", "pydefect, finite-size charge corrections, 11 runs: 2 s each on 4 vCPUs (Intel Xeon), summing to 22 s.", "Its runs, timed or not, include those on the perfect crystal, and any on an element, but not those behind its hull of competing phases."]}}